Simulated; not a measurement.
{"formula": "CaAgP", "space_group": "P-62m", "property": "Seebeck coefficient against doping and temperature", "of": {"carriers": "holes"}, "method": {"name": "Boltzmann equation at a constant relaxation time, on HSE06's bands with spin–orbit coupling, as our own script fitted them to its levels and r²SCAN's", "program": "The DFT code and BoltzTraP2 26.3.1", "known_error": "In our tests on five undoped semimetals at 300 K, it had the wrong sign in two, and missed the measured coefficients by 8 to 79 μV/K, while it gave another, Fe₂VAl, a false gap of about 1 eV. In later tests with the DFT code on ScAs and WSi₂, whose bands overlap by over 1 eV, it had the right signs, and missed their small coefficients by up to 7 μV/K. In our tests on 16 doped crystals with gaps under 1 eV in r²SCAN, it missed 66 measured coefficients by 20 μV/K in the median, and nine in ten by under 70."}, "notes": ["BoltzTraP2 interpolated the bands from 75 k-points that symmetry leaves distinct, and misses further points near the edges by about 2 meV.", "The undoped values hang on the gap, and the coefficient above all on the assumption that electrons and holes have the same relaxation time. At 300 K they hold only for a perfect crystal, since a real one's defects can outnumber so few carriers.", "Each mass is that of one parabolic band with as many holes and the same conductivity or Seebeck coefficient. Those are of the holes alone, and count the undoped crystal's own among them.", "The values without an axis are for grains of all orientations side by side.", "While one sign of carrier conducts, the coefficient depends on how the relaxation time changes with energy, and not on its length. The second set of values has scattering in proportion to the density of states, which in doped crystals missed measurements by more, nearly always falling short, and sometimes had the wrong sign.", "The highest power factor is sought among the dopings of 10¹⁷ to 10²¹ per cm³ that give the coefficient the carriers' own sign, and leave the Fermi level within 0.5 eV of the gap.", "Doping only moves the Fermi level in the static crystal's bands, which is crude at 10²¹ per cm³. Phonon drag and polarons are left out, and whether the crystal can be so doped or so heated isn't calculated."], "caution": "Some of these results are doubtful; see the notes after them.", "structure": {"cell": {"a": 7.031, "c": 4.184}, "sites": [["Ca", "3f", 0.4119, 0, 0], ["Ag", "3g", 0.7482, 0, 0.5], ["P", "1a", 0, 0, 0], ["P", "2d", "1/3", "2/3", 0.5]], "relaxed_in": "r²SCAN", "starting_structure": "a measured one from the Crystallography Open Database"}, "values": {"net_doping_per_cm3": [1e+18, 1e+19, 1e+20, 1e+21], "seebeck_coefficient_microvolt_per_K": {"300 K": [262, 107, 34, null], "600 K": [164, 183, 69, null], "900 K": [34, 200, 101, null]}, "seebeck_coefficient_with_scattering_by_density_of_states_microvolt_per_K": {"300 K": [196, 53, 10, null], "600 K": [-68, 103, 23, null], "900 K": [-104, 43, 38, null]}, "seebeck_coefficient_by_axis_microvolt_per_K": {"a": {"300 K": [284, 129, 42, null], "600 K": [45, 206, 81, null], "900 K": [-80, 186, 117, null]}, "c": {"300 K": [258, 101, 31, null], "600 K": [210, 176, 63, null], "900 K": [105, 205, 94, null]}}, "conductivity_over_relaxation_time_1e18_per_ohm_m_s": {"300 K": [0.25, 2.0, 11, null], "600 K": [0.32, 1.7, 11, null], "900 K": [0.81, 1.6, 10, null]}, "conductivity_over_relaxation_time_by_axis_1e18_per_ohm_m_s": {"a": {"300 K": [0.065, 0.61, 5.2, null], "600 K": [0.13, 0.59, 5.0, null], "900 K": [0.47, 0.65, 4.9, null]}, "c": {"300 K": [0.62, 4.7, 23, null], "600 K": [0.69, 3.9, 22, null], "900 K": [1.5, 3.5, 21, null]}}, "undoped_seebeck_coefficient_microvolt_per_K": {"300 K": -52, "600 K": -28, "900 K": -18}, "undoped_seebeck_coefficient_with_scattering_by_density_of_states_microvolt_per_K": {"300 K": -264, "600 K": -154, "900 K": -113}, "undoped_seebeck_coefficient_by_axis_microvolt_per_K": {"a": {"300 K": -242, "600 K": -154, "900 K": -123}, "c": {"300 K": 41, "600 K": 49, "900 K": 58}}, "undoped_conductivity_over_relaxation_time_1e18_per_ohm_m_s": {"300 K": 0.022, "600 K": 0.28, "900 K": 0.82}, "undoped_conductivity_over_relaxation_time_by_axis_1e18_per_ohm_m_s": {"a": {"300 K": 0.011, "600 K": 0.16, "900 K": 0.51}, "c": {"300 K": 0.044, "600 K": 0.53, "900 K": 1.4}}, "undoped_carriers_of_each_sign_per_cm3": {"300 K": 3.2e+16, "600 K": 5.7e+17, "900 K": 2.1e+18}, "fermi_level_below_the_valence_band_top_eV": {"300 K": [-0.02, 0.07, 0.29, null], "600 K": [-0.09, 0.04, 0.28, null], "900 K": [-0.13, -0.01, 0.26, null]}, "conductivity_mass_in_electron_masses": {"300 K": [0.11, 0.14, 0.25, null], "600 K": [0.15, 0.17, 0.26, null], "900 K": [0.19, 0.2, 0.27, null]}, "seebeck_mass_in_electron_masses": {"300 K": [0.16, 0.18, 0.25, null], "600 K": [0.19, 0.2, 0.25, null], "900 K": [0.21, 0.22, 0.26, null]}, "highest_power_factor_over_relaxation_time_1e10_W_per_m_K2_s": {"300 K": 2.4, "600 K": 6.1, "900 K": 11}, "doping_at_that_power_factor_per_cm3": {"300 K": 5e+18, "600 K": 2e+19, "900 K": 6e+19}, "seebeck_coefficient_at_that_power_factor_microvolt_per_K": {"300 K": 146, "600 K": 134, "900 K": 126}, "gap_of_these_bands_eV": 0.18}, "ground_state": {"method": "r²SCAN", "program": "dft", "energy_above_hull_meV_per_atom": 0, "magnetic_order": "none"}, "notes_on_the_results": {"notes": ["The bands are r²SCAN's, corrected by a fit to HSE06's own levels at 51 k-points. Near the edges the fit misses a point that is left out of it by about 14 meV, on average.", "The bands have a gap of 0.18 eV, against a gap of 0.02 eV in r²SCAN with spin–orbit coupling. HSE06 was made self-consistent on a thin k-mesh, which can widen a narrow gap by about 0.05 eV.", "Within 0.3 eV of their top, the valence bands have maxima at Γ (one valley).", "If the real crystal has a gap, even HSE06 may leave it too narrow or closed, since the structure was relaxed without one, which can move the bonds that set it.", "The undoped crystal's own electrons and holes change the coefficient by 10 μV/K or more up to 10¹⁸ per cm³ at 600 K and up to 10¹⁹ at 900 K, and the second set's often at heavier doping and lower temperature too. Those values hang on the gap, and on giving electrons and holes the same relaxation time.", "A null Seebeck coefficient at one doping is where the Fermi level would lie over 0.5 eV beyond the gap, which wasn't calculated.", "The remaining notes are on the crystal's structure and ground state.", "The ground state's bands, in r²SCAN, touch or overlap only slightly, and that functional can close a real gap."]}, "run_times": {"this_property": ["r²SCAN+SOC single point with band energies, 4 runs (9 atoms, 112 k-points): from 15 s (bands at 20 k-points) to 19 s (bands at 48 k-points) on 16 vCPUs (AMD EPYC), summing to 67 s.", "r²SCAN+SOC single point with band energies (9 atoms, 112 k-points, bands at 9 k-points): 29 s on 4 vCPUs (AMD EPYC).", "Gaussian-process model of a hybrid's correction to the bands, 4 runs: 1 s each on 4 vCPUs (AMD EPYC), summing to 4 s.", "HSE06+SOC single point with band energies, 3 runs (9 atoms, 36 k-points, light settings): from 2.6 min (bands at 12 k-points) to 3.8 min (bands at 18 k-points) on 16 vCPUs (AMD EPYC), summing to 9.3 min.", "BoltzTraP2, band interpolation and Boltzmann transport (9 atoms, 8 bands, 75 irreducible k-points): 8 s on 4 vCPUs (AMD EPYC).", "BoltzTraP2, band interpolation and search for valleys (9 atoms, 8 bands, 75 irreducible k-points): 6 s on 4 vCPUs (AMD EPYC).", "Together these used 2.8 vCPU-hours."]}}